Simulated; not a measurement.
{"formula": "Hf2IrGa2", "space_group": "P4/mnc", "property": "plasma frequency and Fermi velocity", "method": {"name": "r²SCAN", "program": "The DFT code and BoltzTraP2 26.3.1", "known_error": "In our tests on 28 metals, its plasma frequencies missed the measured ones by 13% in the median and were mostly too high, most of all in the magnets Fe and FeSn, at 1.7 and 2.6 times the measured."}, "notes": ["BoltzTraP2 interpolated the bands from 1024 irreducible k-points. The sums over the Fermi surface are at 300 K, without spin–orbit coupling. The plasma frequency is Drude's, unscreened. All electrons are taken to have one mean free path λ, which isn't calculated. Correlations that make electrons heavier are left out."], "caution": "Some of these results are doubtful; see the notes after them.", "values": {"plasma_frequency_eV": 1.39, "rms_fermi_velocity_1e5_m_per_s": 3.23, "resistivity_times_mean_free_path_1e-16_ohm_m2": 95.0, "lowest_plasma_frequency_eV": 1.24, "highest_plasma_frequency_eV": 1.65, "resistivity_times_mean_free_path_along_best_axis_1e-16_ohm_m2": 73.4, "resistivity_times_mean_free_path_along_worst_axis_1e-16_ohm_m2": 111}, "structure": {"cell": {"a": 6.567, "c": 7.92}, "sites": [["Hf", "8h", 0.1702, 0.3258, 0], ["Ir", "4e", 0, 0, 0.2972], ["Ga", "8g", 0.1333, 0.6333, 0.25]], "relaxed_in": "r²SCAN", "starting_structure": "a calculated one from the Alexandria database"}, "ground_state": {"method": "r²SCAN", "program": "dft", "energy_above_hull_meV_per_atom": 19, "magnetic_order": "none"}, "notes_on_the_results": {"notes": ["The plasma frequency is 1.24 eV in the ab plane and 1.65 along c, with a root mean square of 1.39. On their own k-mesh, these sums have 0.12 states per eV and atom at the Fermi level.", "The resistivity times λ is 111 × 10⁻¹⁶ Ω m² in the ab plane and 73.4 along c, with a harmonic mean of 95.0.", "In this method it has few carriers, whose number rests on a slight overlap of the bands, so these figures are only rough."]}, "run_times": {"this_property": ["r²SCAN single point with band energies, 9 runs (20 atoms, 150 k-points): from 17 s (bands at 30 k-points) to 2.8 min (bands at 1,024 k-points) on 16 vCPUs, summing to 13 min.", "BoltzTraP2, band interpolation and Boltzmann transport, 5 runs (20 atoms): from 2 s (7 bands, 30 irreducible k-points) to 9 s (8 bands, 1,024 irreducible k-points) on 4 vCPUs (AMD EPYC), summing to 19 s.", "Together these used 3.4 vCPU-hours."]}}